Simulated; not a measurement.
{"formula": "LuNbO4", "space_group": "C2/c", "property": "point defect", "of": {"defect": "O vacancy", "site": ["O", "8f", 0.2499, 0.0324, 0.793]}, "method": {"name": "HSE06 supercell at one k-point, with the atoms held where r²SCAN left them after a search in PBEsol, and corrected for its size", "program": "VASP 6.6.1, with our DFT code for the band gap and the permittivities, and pydefect 0.10.1 for the correction", "known_error": "Seven anion vacancies' levels were 0.5 eV from measured ones on average."}, "notes": ["Charges from +2 to −2 were calculated, in a supercell of 60 atoms whose images lie 9.7 Å apart. There, at one mean-value k-point, away from Γ, VASP relaxed eleven defect structures with PBEsol, and then, with r²SCAN, the best at each charge that the defect held. A relaxation stops, often at its first step in the second functional, once it is predicted to gain under 4 meV more in the first or 8 meV in the second, and that gain is counted. One that runs out of steps may have up to 50 meV left. The size correction (after Kumagai and Oba) uses a static permittivity of 14 to 30 by axis. Of two sites it is on the one that is lowest at a charge of +2, by 0.22 eV in PBEsol. Its other charges were started only there, and on another site its levels may differ.", "The remaining notes are on the crystal's structure and ground state.", "In a wide-gap oxide of Ti, V, Nb, Ta, Mo or W, the gap in r²SCAN is typically 0 to 15% below the measured edge of absorption, by our tests."], "caution": "Some of these results are doubtful; see the notes after them.", "values": {"host_band_gap_eV": 5.23, "stable_charges": [2, 1, 0, -1], "transition_levels": [{"charges": "+2/+1", "above_valence_band_eV": 3.38, "below_conduction_band_eV": 1.84}, {"charges": "+1/0", "above_valence_band_eV": 3.9, "below_conduction_band_eV": 1.32}, {"charges": "0/-1", "above_valence_band_eV": 4.73, "below_conduction_band_eV": 0.5}]}, "structure": {"cell": {"a": 7.014, "b": 10.833, "c": 5.054, "beta": 132.17}, "sites": [["Lu", "4e", 0, 0.1282, 0.25], ["Nb", "4e", 0, 0.6097, 0.25], ["O", "8f", 0.1651, 0.2881, 0.6631], ["O", "8f", 0.2499, 0.0324, 0.793]], "relaxed_in": "r²SCAN", "starting_structure": "a calculated one from the Materials Project"}, "ground_state": {"method": "r²SCAN", "program": "our DFT code", "energy_above_hull_meV_per_atom": 0, "magnetic_order": "none"}, "notes_on_the_results": {"notes": ["VASP then ran HSE06 on four of the defect's structures and on the perfect cell, with the atoms held. Those are the states that were stable in r²SCAN or might become so, and the hybrid hasn't tested any other charge. The valence-band top is the perfect cell's highest level, moved by r²SCAN's step from its k-point to the true top, and the gap of 5.2 eV is HSE06's by our DFT code.", "As the Fermi level rises through the gap, the defect's charge goes from +2 to +1, then 0, then −1. (+2/+1) lies 3.38 eV above the valence-band top and 1.84 eV below the conduction-band bottom. (+1/0) lies 3.90 eV above the valence-band top and 1.32 eV below the conduction-band bottom. (0/−1) lies 4.73 eV above the valence-band top and 0.50 eV below the conduction-band bottom.", "Counting from the valence-band top, the study from r²SCAN's energies, in the same gap, has (+2/+1) at 3.35 eV; (+1/0) at 3.84 eV; (0/−1) at 4.61 eV.", "At a charge of +2, its nearest Nb (at first 1.92 Å away) moves about 0.45 Å outwards, and its nearest Lu (at first 2.28 Å away) moves about 0.2 Å outwards. At a charge of +1, with one unpaired electron and 78% of the atoms' spin on one Nb, its nearest Nb (at first 1.92 Å away) moves about 0.1 Å outwards, and its nearest Lu (at first 2.28 Å away) moves about 0.15 Å outwards. At a charge of 0, its nearest Nb (at first 1.92 Å away) moves about 0.05 Å inwards, and its nearest Lu (at first 2.28 Å away) moves about 0.05 Å outwards. At a charge of −1, with one unpaired electron and 70% of the atoms' spin on one Nb, its nearest Nb (at first 1.92 Å away) moves about 0.1 Å inwards, and its nearest Lu (at first 2.28 Å away) moves by under 0.05 Å on average.", "In the study in r²SCAN, the last electron at a charge of −1 is bound hardly more deeply, if at all, than one that traps itself in the perfect crystal, which gains 0.65 eV with its self-interaction avoided. So it may belong or pass to the host, and that charge may not be stable. In such a compound of Nb, HSE06's gap may be too wide as well as too narrow, and the levels' depths err with it."]}, "run_times": {"this_property": ["Our DFT code, r²SCAN single point (12 atoms, 75 k-points): 7 s on 4 vCPUs (AMD EPYC).", "Our DFT code, HSE06 single point with band energies (12 atoms, 45 k-points, bands at 6 k-points): 54 s on 16 vCPUs (AMD EPYC).", "Our DFT code, r²SCAN single point with band energies (12 atoms, 128 k-points, bands at 4 k-points): 8 s on 4 vCPUs (AMD EPYC).", "Our DFT code, r²SCAN DFPT Γ-point phonons, permittivity and Born charges with their ground state (12 atoms, 75 k-points, further k-points of its own for the field's response): 22 s on 16 vCPUs (AMD EPYC).", "pydefect, finite-size charge corrections, 16 runs: 2 to 3 s each on 4 vCPUs, summing to 40 s.", "Its runs, timed or not, include those on the perfect crystal, and the semilocal search for the defect's structures."]}}